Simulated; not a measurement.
{"formula": "Ti3Mo2Pt", "space_group": "P4/mmm", "property": "plasma frequency and Fermi velocity", "method": {"name": "r²SCAN", "program": "The DFT code and BoltzTraP2 26.3.1", "known_error": "In our tests on 28 metals, its plasma frequencies missed the measured ones by 13% in the median and were mostly too high, most of all in the magnets Fe and FeSn, at 1.7 and 2.6 times the measured."}, "notes": ["BoltzTraP2 interpolated the bands from 1320 irreducible k-points. The sums over the Fermi surface are at 300 K, without spin–orbit coupling. The plasma frequency is Drude's, unscreened. All electrons are taken to have one mean free path λ, which isn't calculated. Correlations that make electrons heavier are left out."], "values": {"plasma_frequency_eV": 4.9, "rms_fermi_velocity_1e5_m_per_s": 3.89, "resistivity_times_mean_free_path_1e-16_ohm_m2": 8.67, "lowest_plasma_frequency_eV": 4.02, "highest_plasma_frequency_eV": 5.28, "resistivity_times_mean_free_path_along_best_axis_1e-16_ohm_m2": 7.39, "resistivity_times_mean_free_path_along_worst_axis_1e-16_ohm_m2": 13.3}, "structure": {"cell": {"a": 3.171, "c": 9.338}, "sites": [["Ti", "1a", 0, 0, 0], ["Ti", "2g", 0, 0, 0.3294], ["Mo", "2h", 0.5, 0.5, 0.1688], ["Pt", "1d", 0.5, 0.5, 0.5]], "relaxed_in": "r²SCAN", "starting_structure": "a calculated one from the Alexandria database"}, "ground_state": {"method": "r²SCAN", "program": "dft", "energy_above_hull_meV_per_atom": 81, "magnetic_order": "none"}, "notes_on_the_results": {"notes": ["The plasma frequency is 5.28 eV in the ab plane and 4.02 along c, with a root mean square of 4.90. On their own k-mesh, these sums have 0.95 states per eV and atom at the Fermi level.", "The resistivity times λ is 7.39 × 10⁻¹⁶ Ω m² in the ab plane and 13.3 along c, with a harmonic mean of 8.67."]}, "run_times": {"this_property": ["r²SCAN single point with band energies, 5 runs (6 atoms, 432 k-points): from 8 s (bands at 90 k-points) to 16 s (bands at 320 k-points) on 4 vCPUs (Intel Xeon), summing to 67 s.", "r²SCAN single point with band energies, 2 runs (6 atoms, 432 k-points): 7 s (bands at 528 k-points) and 12 s (bands at 1,320 k-points) on 16 vCPUs (Intel Xeon).", "BoltzTraP2, band interpolation and Boltzmann transport, 4 runs (6 atoms, 8 bands): from 4 s (90 irreducible k-points) to 14 s (1,320 irreducible k-points) on 4 vCPUs (Intel Xeon), summing to 30 s.", "Together these used 12 vCPU-minutes."]}}